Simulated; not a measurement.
{"formula": "LaZr4N6", "space_group": "Cmcm", "property": "Bader charges", "method": {"name": "r²SCAN, with Bader's analysis of the density", "program": "our DFT code", "known_error": "In our tests on over 100 crystals, our DFT code's and VASP's mean charges of an element differed by 0.01 e in the median, and by about 0.3 e at most, in perchlorates, where our DFT code's match a calculation with all the electrons."}, "notes": ["Sites are numbered by element in the order of the structure's list, and are given only where an element's atoms differ by 0.05 e or more.", "A Bader charge is not an oxidation state: in a salt it's usually smaller, and in an alloy it also counts how the atoms share the space.", "Our own script averages the atoms' charges, and gives any maximum of the density on a bond between two like atoms of a non-metal or metalloid to those atoms.", "Electrons between the atoms, as in an electride, count as an atom's unless the density has a maximum there."], "values": {"mean_charges_e": {"La": 1.86, "Zr": 2.24, "N": -1.8}, "charges_of_unlike_sites_e": {"N1": -1.88, "N2": -1.69, "N3": -1.87, "N4": -1.75}, "mean_basin_volumes_Å3": {"La": 17.7, "Zr": 11.1, "N": 13.9}}, "structure": {"cell": {"a": 3.254, "b": 10.797, "c": 16.612}, "sites": [["La", "4c", 0, 0.1519, 0.25], ["Zr", "8f", 0, 0.1046, 0.6351], ["Zr", "8f", 0, 0.3693, 0.5469], ["N", "4a", 0, 0, 0], ["N", "4c", 0, 0.8222, 0.25], ["N", "8f", 0, 0.2704, 0.082], ["N", "8f", 0, 0.4672, 0.6539]], "relaxed_in": "r²SCAN", "starting_structure": "a calculated one from the Alexandria database"}, "ground_state": {"method": "r²SCAN", "program": "our DFT code", "energy_above_hull_meV_per_atom": 0, "magnetic_order": "none"}, "run_times": {"this_property": ["Our DFT code, r²SCAN single point with Bader charges (22 atoms, 300 k-points): 19 s on 16 vCPUs (AMD EPYC)."]}}